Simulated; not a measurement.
{"formula": "RbMo(SO4)2", "space_group": "P-3", "property": "magnetic ordering temperature, exchange couplings and magnons", "method": {"name": "r²SCAN+U (U = 2.7 eV on Mo) fit to collinear orders' energies, with a classical Monte Carlo", "program": "Our DFT code and UppASD 6.0.2", "known_error": "On oxides and fluorides with a U it was mostly too low, and came within a quarter of the measured ordering temperature for 7 of 9 in our first test but only 1 of 11 in a second, where it gave 0.1 to 2 times the measured one, and it was far too high for a ferromagnetic iodide."}, "notes": ["These values belong to the calculated collinear order, which may well not be the real one, and another order would have others.", "The couplings are from the energies of collinear orders, with the relaxed crystal held. 6 runs were made, in cells of up to 24 atoms. The k-meshes have 24 to 36 points.", "The Curie–Weiss temperature is much rougher than an ordering temperature, and can have the wrong sign where couplings compete.", "A coupling's neighbours are the number of such pairs that an atom of its first site has, on average.", "With the same couplings, quantum spins S would have mean-field and Curie–Weiss temperatures (S + 1)/S times as large as these classical ones.", "With a U the couplings and magnons may still be too strong. Classical spins order too low, which can hide that in the temperature.", "The remaining notes are on the crystal's structure and ground state.", "The gap in r²SCAN+U may be too narrow, but a U on Mo or W can also open a gap in a crystal that is really a metal.", "r²SCAN+U can choose the wrong magnetic order, or give one to a crystal that really has none."], "caution": "Some of these results are doubtful; see the notes after them.", "values": {"curie_temperature_K": 4.7, "mean_field_temperature_K": 9.8, "curie_weiss_temperature_K": 9.8, "model_keeps_the_order": true, "magnon_bandwidth_meV": 2.5, "mean_spins_with_what_they_induce_μB": {"Mo": 3.0}, "chief_couplings": [{"pair": "Mo–Mo", "distance_Å": 4.92, "neighbours": 6, "J_meV": 0.42}, {"pair": "Mo–Mo", "distance_Å": 8.48, "neighbours": 2, "J_meV": 0.0}]}, "structure": {"cell": {"a": 4.916, "c": 8.477}, "sites": [["Rb", "1a", 0, 0, 0], ["Mo", "1b", 0, 0, 0.5], ["S", "2d", "1/3", "2/3", 0.2878], ["O", "2d", "1/3", "2/3", 0.1168], ["O", "6g", 0.0636, 0.3686, 0.3476]], "relaxed_in": "r²SCAN+U (U = 2.7 eV on Mo)", "starting_structure": "a calculated one from the Alexandria database"}, "ground_state": {"method": "r²SCAN+U", "program": "our DFT code", "energy_above_hull_meV_per_atom": 0, "magnetic_order": "ferromagnetic", "kind_of_order_is_decided_in_this_method": false}, "repeats": [{"of": "a fit to the energies of spin orders", "report": ["Exchange couplings from the energies of collinear orders, by VASP with r²SCAN+U, with the relaxed crystal held. 6 runs were made, in cells of up to 24 atoms. The k-meshes have 16 to 32 points.", "They are fitted to E = −Σ J e·e over pairs of unit vectors, so a positive J favours parallel spins. There are 2 couplings, out to 8.5 Å, which take in those of longer bonds. The fit misses the energies by 0.00 meV per spin, over a range of 1.4. The spins are Mo 3.0 μB, by the orders' net moments.", "The chief couplings in meV, each with the first atom's number of such neighbours: Mo–Mo +0.36 (6 at 4.92 Å), 0.00 (2 at 8.48 Å).", "All of one atom's couplings add up to: Mo +2.17 meV.", "In the model this order is stable against every small turn, so no spiral, canting or other order lies lower.", "In a classical Monte Carlo (UppASD) it orders at 4.1 K, against 8.4 K in mean field. In one direction its order has next to no stiffness, since its layers are hardly coupled or since couplings cancel, and a lone layer of such spins never quite orders. So the Monte Carlo's figure is only an estimate: the temperature at which the order spreads across the finite sample that was simulated, or across one of its layers. The real temperature would depend on the anisotropy, which is left out. The Curie–Weiss temperature is +8.4 K for these classical spins, and would be (S + 1)/S times that for quantum spins S with the same magnons.", "Magnons, by UppASD's linear spin-wave theory without anisotropy: their band is 2.2 meV wide, and the stiffness D of ħω = Dq² is 1.4 meV Å², the geometric mean of three principal values that run from 0.03 to 8.7. That is an exchange stiffness A of 0.01 pJ/m."], "run_times": {"this_calculation": ["UppASD, classical Heisenberg Monte Carlo temperature scan with the model's ground state and spin waves (1 spin and 4 couplings per cell, supercells of some thousands of spins): 32 s on 16 vCPUs (AMD EPYC)."]}}], "notes_on_the_results": {"notes": ["They are fitted to E = −Σ J e·e over pairs of unit vectors, so a positive J favours parallel spins. There are 2 couplings, out to 8.5 Å, which take in those of longer bonds. The fit misses the energies by 0.00 meV per spin, where those energies span 1.7 meV per spin.", "All of one atom's couplings add up to: Mo +2.53 meV.", "In the model this order is stable against every small turn, so no spiral, canting or other order lies lower.", "In one direction its order has next to no stiffness, since its layers or chains are hardly coupled or since couplings cancel, and a lone layer or chain of such spins never quite orders. So the Monte Carlo's figure is only an estimate: the temperature at which the order spreads across the finite sample that was simulated, or across one of its layers. Whether and where the real crystal orders would depend on its anisotropy and on quantum fluctuations, which are left out.", "The magnons are from linear spin-wave theory without anisotropy, and some spins twist almost freely, at least in one direction, so no stiffness is given for the long waves.", "The remaining notes are on the crystal's structure and ground state.", "The magnetic order is undecided, since the lowest states are too close to rank with confidence."]}, "run_times": {"this_property": ["Our DFT code, r²SCAN+U single point, 4 runs (24 atoms, spin-polarised): from 7 s (24 k-points) to 19 s (36 k-points) on 16 vCPUs (Intel Xeon), summing to 47 s.", "Our DFT code, r²SCAN+U single point, 2 runs (24 atoms, 36 k-points, spin-polarised): 13 to 14 s each on 4 vCPUs (Intel Xeon).", "UppASD, classical Heisenberg Monte Carlo temperature scan with the model's ground state and spin waves (1 spin and 4 couplings per cell, supercells of some thousands of spins): 20 s on 16 vCPUs (AMD EPYC).", "Together these used 20 vCPU-minutes."]}}